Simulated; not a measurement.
{"formula": "CaLaCu2Si2", "space_group": "P-3m1", "property": "optical response and colour of a metal", "method": {"name": "r²SCAN", "program": "dft", "known_error": "In our tests on 21 metals, its reflectance near 633 nm missed the measured one by 4 percentage points in the median, but by 19 to 28 in copper, TiN and AuAl₂, and in an earlier test by 38 in VN."}, "notes": ["The spectrum is that of independent particles, without local fields or spin–orbit coupling. The free electrons' damping isn't calculated, but taken as 0.1 eV. The transitions between bands are smeared by 0.1 eV, and their lifetimes, which would smooth peaks and dips, are left out.", "A reflectance is a flat surface's at normal incidence, and the colour is that of its mirror reflection in daylight. They and ε are means over polarisations. The film is free-standing and has that mean ε, and the sunlight is AM1.5G. The sphere is far smaller than the wavelength, and a value for a range is a mean over photon energy. The dip is the lowest clear local minimum from 390 to 750 nm, and its place is only rough.", "r²SCAN puts the filled d bands of Cu too high, so any transitions from them begin too low, in a true metal by some tenths of an eV. r²SCAN misplaces the f levels of La, so the transitions from or to them are unreliable.", "The lowest plasmon is taken as the first energy at which ε₁ rises through zero with an ε₂ under 2, or under 5 if that zero is sharp. The strongest peak of energy loss can lie far higher. Over 8 eV ε₁ often grazes zero, so the plasmon can be many eV wide, and another zero could have counted. Its energy hasn't been tested against measurement."], "values": {"unscreened_plasma_energy_of_free_electrons_eV": 3.67, "least_unscreened_plasma_energy_over_polarisations_eV": 1.4, "polarisation_of_plasmon_and_onset": "across c", "lowest_plasmon_eV": 13.45, "interband_onset_eV": null, "reflectance_percent": {"450 nm": 34, "550 nm": 53, "633 nm": 50, "650 nm": 51}, "permittivity_at_633_nm": {"ε1": -1.6, "ε2": 11}, "dip_in_reflectance": {"wavelength_nm": 460, "reflectance_percent": 33}, "interband_ε2": {"0.5 eV": 35, "0.75 eV": 40, "1 eV": 31, "1.25 eV": 21, "1.5 eV": 18, "2 eV": 11, "3 eV": 8.4, "5 eV": 7.2}, "plasmonic_quality_−ε1/ε2_at_633_nm": 0.14, "colour_CIELAB": {"L*": 76, "a*": -6, "b*": 18, "C*": 19}, "sunlight_absorbed_by_an_opaque_piece_percent": 46, "daylight_through_a_10_nm_film_percent": 39, "width_of_hyperbolic_range_eV": 0.0, "absorption_of_a_small_sphere_in_water_um2_per_um3": {"400 to 700 nm": 24, "700 to 1350 nm": 6.4}, "mean_interband_ε2_from_800_to_2500_nm": 29}, "structure": {"cell": {"a": 4.123, "c": 8.452}, "sites": [["Ca", "1a", 0, 0, 0], ["La", "1b", 0, 0, 0.5], ["Cu", "2d", "1/3", "2/3", 0.2413], ["Si", "2d", "1/3", "2/3", 0.7514]], "relaxed_in": "r²SCAN", "starting_structure": "a calculated one from the Alexandria database"}, "ground_state": {"method": "r²SCAN", "program": "dft", "energy_above_hull_meV_per_atom": 6, "magnetic_order": "none"}, "notes_on_the_results": {"notes": ["The free electrons' plasma energy is 3.67 eV (4.4 across c and 1.4 along c). The plasmon is given for light polarised across c, where the crystal conducts best. That polarisation's ε₁ first rises through zero at 2.59 eV, but with an ε₂ of 6.3 that is too damped to count as a plasmon. The lowest zero that is sharp, or has little loss, is the plasmon at 13.45 eV.", "Up to 8 eV, the mean ε₂ of the transitions between bands has local peaks of 42 at 0.7 eV and 9.3 at 3.2 eV. For light polarised across c, the ε₂ of the transitions between bands is already over 1 at 0.3 eV, the lowest energy that is looked at, so no onset is given. A clear window, in which it stays under 1 just above the plasmon, is looked for only where the plasmon lies under 5 eV.", "At 633 nm, by axis, ε is −4.8 + 11i across c and 4.6 + 12i along c. Depending on the polarisation, it reflects 55% across c and 41% along c, a contrast of 14 points.", "Between 0.5 and 5 eV, a small sphere of it in water absorbs with its most prominent peak at 2.47 eV, where its cross-section for each volume is 38 μm² per μm³ and ε is −2.3 + 5.8i for the polarisation that absorbs most. By 5 eV that cross-section has risen further, to 52. The sphere's plasmon needs ε₁ near −3.5 and a small ε₂.", "From 0.3 eV, the lowest energy that is looked at, to 2.23 eV, ε₁ is negative for one polarisation and positive for another, and that is the widest of several such stretches. But to count as hyperbolic it has to be larger in size than ε₂ in both, and no such range is 0.05 eV wide. Within that stretch it comes nearest at 1.01 eV, where ε is −23 + 37i across c and 13 + 22i along c."]}, "run_times": {"this_property": ["r²SCAN single point with independent-particle optics (6 atoms, 540 k-points, 88 bands, k·p interpolation between the k-points): 56 s on 4 vCPUs (AMD EPYC)."]}}